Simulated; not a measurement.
{"material": "monolayer MoS₂ on CoSi₂(111)", "family": "contacts to monolayer semiconductors", "design": {"channel": "MoS2", "contact": "CoSi2", "face": null}, "system": "monolayer MoS₂ on CoSi₂(111)", "channel": "MoS₂", "contact": "CoSi₂", "contact_structure": "fluorite", "contact_face": "(111)", "method": "One unstrained sheet on a slab of the contact, relaxed in r²SCAN+rVV10 by our DFT code, with 0.1 eV of Gaussian smearing, from a structure that the learned potential PET-MAD had chosen and relaxed. The free sheet's HSE06 band edges, with spin–orbit shifts from r²SCAN in VASP, are placed by the electrostatic potential at the sheet's innermost atoms. The values are the cells' weighted mean.", "check_against_measurements": {"summary": "Against published spectra of 18 monolayers on clean conductors (such as those of Bruix et al.), hole barriers were 0.20 eV off (root mean square, and 0.64 at worst), and the change from one channel to another 0.13 eV off, while three monolayer transistors' electron barriers (Xing et al. and Liu et al.) were 0.16 to 0.63 eV under the calculated ones. The change from one contact to another is much less sure: in those spectra it was 0.23 eV off, no better than predicting no change (0.20), and in devices, mostly of thicker flakes that were calculated as one sheet, it was 0.34 eV off against 0.42, a gain that rests on one laboratory's series, with only 5 of 14 large calculated changes measured at half their size or more. One more measured contact gave no result, as its relaxation didn't settle. A later comparison, with one spectrum each of MoSSe, WSSe, PtTe₂, phosphorene, arsenene and PbI₂ (such as that of Sakano et al.), was worse: their hole barriers were 0.38 eV off (0.73 for phosphorene), and a change of channel 0.41 eV, against 0.73 for predicting none. Beyond those, only the dichalcogenides of Mo and W, PtSe₂, InSe and GaSe were compared. The other properties, the metallic compounds and most of the other contacts weren't.", "properties": {"electron barrier": {"bar": "missed, with an error of 0.23 eV in a change of contact in spectra, against 0.20 for predicting no change, though it met the bar in devices and, over all the spectra, for a change of channel", "least_change_taken_as_resolved": "0.45 eV"}, "hole barrier": {"bar": "missed, with an error of 0.23 eV in a change of contact in spectra, against 0.20 for predicting no change, though it met the bar in devices and, over all the spectra, for a change of channel", "least_change_taken_as_resolved": "0.45 eV"}}, "failed": {"a barrier's change between two contacts, against spectra": "an error in a change of 0.23 eV, against a bar of 0.40 and 0.20 for predicting no change, though it beat that against devices"}}, "limits": "This is an ideal, clean and static contact to an undoped sheet, unlike a metal that is evaporated straight onto one. The free sheet's edges are moved rigidly, which leaves out the contact's screening of the gap and the mixing of their states. Barriers read from transistors can be far lower. Only pure Fe, Co and Ni have spin, and no charge density wave is looked for. The sheet can shift one thin slab's work function by up to about 0.3 eV.", "definitions": "The electron barrier is the sheet's conduction edge less the Fermi level, and the hole barrier the Fermi level less its valence edge. The spacing is between the two facing planes of atoms. The work of separation parts the two without letting either relax.", "free_sheet": {"structure": "2H", "lattice_A": [3.172, 3.172], "ionisation_energy_eV": 6.305, "electron_affinity_eV": 4.228}, "values": {"electron_barrier_eV": 0.987, "hole_barrier_eV": 1.09, "work_function_of_slab_underside_eV": 5.236, "vacuum_level_change_on_adding_sheet_eV": -0.013, "rigid_work_of_separation_J_per_m2": 0.381, "spacing_between_outer_planes_A": 3.083}, "cells": [{"contact_thickness": "9 planes", "contact_strains": [-0.0238, -0.0238], "area_A2": 34.86, "weight": 0.5, "values": {"electron_barrier_eV": 1.054, "hole_barrier_eV": 1.024, "work_function_of_slab_underside_eV": 5.275, "vacuum_level_change_on_adding_sheet_eV": 0.014, "rigid_work_of_separation_J_per_m2": 0.368, "spacing_between_outer_planes_A": 3.127}, "largest_force_eV_per_A": 0.029, "structure_from_learned_potential": {"cell_A": [[6.345, 0.0, 0.0], [-3.172, 5.495, 0.0], [0.0, 0.0, 28.101]], "symbols": ["Mo", "S", "S", "Mo", "S", "S", "Mo", "S", "S", "Mo", "S", "S", "Si", "Si", "Si", "Co", "Co", "Co", "Si", "Si", "Si", "Si", "Si", "Si", "Co", "Co", "Co", "Si", "Si", "Si", "Si", "Si", "Si", "Co", "Co", "Co", "Si", "Si", "Si"], "positions_A": [[4.634, 0.927, 19.541], [4.63, 2.759, 21.1], [4.63, 2.761, 17.991], [3.044, 3.674, 19.541], [3.045, 5.505, 21.101], [3.047, 5.506, 17.984], [7.803, 0.923, 19.541], [7.803, 2.756, 21.1], [7.803, 2.755, 17.992], [6.218, 3.672, 19.544], [6.219, 5.505, 21.1], [6.223, 5.504, 17.993], [-0.001, -0.002, 14.632], [3.171, 1.831, 14.619], [-0.001, 3.661, 14.619], [2.116, 3.663, 13.962], [-1.063, 5.491, 13.963], [-1.056, 1.824, 13.963], [1.058, 1.829, 13.126], [-2.115, 3.658, 13.126], [1.054, 5.491, 13.127], [2.115, 3.663, 11.655], [-1.057, 5.495, 11.655], [5.287, 1.832, 11.655], [1.057, 1.832, 10.82], [-2.115, 3.663, 10.82], [1.057, 5.495, 10.82], [0.0, 0.0, 9.983], [3.172, 1.832, 9.983], [0.0, 3.663, 9.983], [1.057, 1.832, 8.508], [4.23, 3.663, 8.508], [4.23, 0.0, 8.508], [0.0, 0.0, 7.664], [3.172, 1.832, 7.664], [0.0, 3.663, 7.664], [2.115, 3.663, 7.0], [-1.057, 5.495, 7.0], [5.287, 1.832, 7.0]]}, "structure_after_dft": {"cell_A": [[6.345, 0.0, 0.0], [-3.172, 5.495, 0.0], [0.0, 0.0, 28.101]], "symbols": ["Mo", "S", "S", "Mo", "S", "S", "Mo", "S", "S", "Mo", "S", "S", "Si", "Si", "Si", "Co", "Co", "Co", "Si", "Si", "Si", "Si", "Si", "Si", "Co", "Co", "Co", "Si", "Si", "Si", "Si", "Si", "Si", "Co", "Co", "Co", "Si", "Si", "Si"], "positions_A": [[4.625, 0.932, 19.47], [4.621, 2.76, 21.028], [4.62, 2.765, 17.913], [3.032, 3.671, 19.471], [3.038, 5.505, 21.024], [3.039, 5.504, 17.914], [7.801, 0.923, 19.471], [7.795, 2.754, 21.029], [7.792, 2.751, 17.913], [6.21, 3.673, 19.474], [6.214, 5.506, 21.029], [6.218, 5.504, 17.915], [-0.002, -0.0, 14.825], [3.173, 1.834, 14.77], [0.001, 3.66, 14.766], [2.121, 3.672, 14.036], [-1.069, 5.495, 14.04], [-1.053, 1.822, 14.036], [1.059, 1.834, 13.165], [-2.113, 3.66, 13.164], [1.053, 5.494, 13.165], [2.115, 3.663, 11.73], [-1.057, 5.495, 11.73], [5.287, 1.832, 11.73], [1.057, 1.832, 10.852], [-2.115, 3.663, 10.852], [1.057, 5.495, 10.852], [0.0, 0.0, 9.977], [3.172, 1.832, 9.977], [0.0, 3.663, 9.977], [1.057, 1.832, 8.542], [4.23, 3.663, 8.542], [4.23, 0.0, 8.542], [0.0, 0.0, 7.668], [3.172, 1.832, 7.668], [0.0, 3.663, 7.668], [2.115, 3.663, 6.925], [-1.057, 5.495, 6.925], [5.287, 1.832, 6.925]]}}, {"contact_thickness": "12 planes", "contact_strains": [-0.0238, -0.0238], "area_A2": 34.86, "weight": 0.5, "values": {"electron_barrier_eV": 0.921, "hole_barrier_eV": 1.156, "work_function_of_slab_underside_eV": 5.198, "vacuum_level_change_on_adding_sheet_eV": -0.04, "rigid_work_of_separation_J_per_m2": 0.394, "spacing_between_outer_planes_A": 3.04}, "largest_force_eV_per_A": 0.026, "structure_from_learned_potential": {"cell_A": [[6.345, 0.0, 0.0], [-3.172, 5.495, 0.0], [0.0, 0.0, 31.241]], "symbols": ["Mo", "S", "S", "Mo", "S", "S", "Mo", "S", "S", "Mo", "S", "S", "Si", "Si", "Si", "Co", "Co", "Co", "Si", "Si", "Si", "Si", "Si", "Si", "Co", "Co", "Co", "Si", "Si", "Si", "Si", "Si", "Si", "Co", "Co", "Co", "Si", "Si", "Si", "Si", "Si", "Si", "Co", "Co", "Co", "Si", "Si", "Si"], "positions_A": [[4.681, 0.918, 22.681], [4.678, 2.751, 24.241], [4.678, 2.753, 21.132], [3.092, 3.666, 22.682], [3.092, 5.497, 24.242], [3.095, 5.498, 21.125], [7.851, 0.915, 22.682], [7.851, 2.748, 24.241], [7.852, 2.746, 21.132], [6.266, 3.664, 22.685], [6.266, 5.497, 24.241], [6.27, 5.496, 21.133], [-0.001, -0.003, 17.756], [3.171, 1.83, 17.743], [-0.0, 3.66, 17.742], [2.116, 3.662, 17.086], [-1.062, 5.49, 17.088], [-1.056, 1.823, 17.088], [1.058, 1.828, 16.251], [-2.114, 3.657, 16.251], [1.054, 5.49, 16.252], [2.115, 3.663, 14.779], [-1.057, 5.495, 14.779], [5.287, 1.832, 14.779], [1.057, 1.832, 13.951], [-2.115, 3.663, 13.951], [1.057, 5.495, 13.951], [0.0, 0.0, 13.122], [3.172, 1.832, 13.122], [0.0, 3.663, 13.122], [1.057, 1.832, 11.644], [4.23, 3.663, 11.644], [4.23, 0.0, 11.644], [0.0, 0.0, 10.814], [3.172, 1.832, 10.814], [0.0, 3.663, 10.814], [2.115, 3.663, 9.982], [-1.057, 5.495, 9.982], [5.287, 1.832, 9.982], [0.0, 0.0, 8.507], [3.172, 1.832, 8.507], [0.0, 3.663, 8.507], [2.115, 3.663, 7.663], [-1.057, 5.495, 7.663], [5.287, 1.832, 7.663], [1.057, 1.832, 7.0], [4.23, 3.663, 7.0], [4.23, 0.0, 7.0]]}, "structure_after_dft": {"cell_A": [[6.345, 0.0, 0.0], [-3.172, 5.495, 0.0], [0.0, 0.0, 31.241]], "symbols": ["Mo", "S", "S", "Mo", "S", "S", "Mo", "S", "S", "Mo", "S", "S", "Si", "Si", "Si", "Co", "Co", "Co", "Si", "Si", "Si", "Si", "Si", "Si", "Co", "Co", "Co", "Si", "Si", "Si", "Si", "Si", "Si", "Co", "Co", "Co", "Si", "Si", "Si", "Si", "Si", "Si", "Co", "Co", "Co", "Si", "Si", "Si"], "positions_A": [[4.683, 0.925, 22.49], [4.676, 2.754, 24.048], [4.675, 2.76, 20.934], [3.088, 3.667, 22.49], [3.094, 5.498, 24.045], [3.095, 5.498, 20.93], [7.856, 0.914, 22.49], [7.851, 2.746, 24.048], [7.846, 2.742, 20.934], [6.266, 3.667, 22.496], [6.271, 5.5, 24.049], [6.276, 5.497, 20.935], [-0.003, -0.001, 17.939], [3.171, 1.832, 17.873], [-0.001, 3.66, 17.867], [2.121, 3.673, 17.149], [-1.072, 5.494, 17.152], [-1.053, 1.819, 17.15], [1.059, 1.835, 16.314], [-2.113, 3.658, 16.314], [1.051, 5.494, 16.315], [2.115, 3.663, 14.846], [-1.057, 5.495, 14.846], [5.287, 1.832, 14.846], [1.057, 1.832, 14.013], [-2.115, 3.663, 14.013], [1.057, 5.495, 14.013], [0.0, 0.0, 13.185], [3.172, 1.832, 13.185], [0.0, 3.663, 13.185], [1.057, 1.832, 11.711], [4.23, 3.663, 11.711], [4.23, 0.0, 11.711], [0.0, 0.0, 10.883], [3.172, 1.832, 10.883], [0.0, 3.663, 10.883], [2.115, 3.663, 10.044], [-1.057, 5.495, 10.044], [5.287, 1.832, 10.044], [0.0, 0.0, 8.581], [3.172, 1.832, 8.581], [0.0, 3.663, 8.581], [2.115, 3.663, 7.736], [-1.057, 5.495, 7.736], [5.287, 1.832, 7.736], [1.057, 1.832, 7.0], [4.23, 3.663, 7.0], [4.23, 0.0, 7.0]]}}], "run_times": ["starting structure from the learned potential PET-MAD, 2 runs (39 to 48 atoms): 21 to 27 s each on 16 vCPUs (AMD EPYC, Intel Xeon).", "r²SCAN+rVV10 relaxation in our DFT code, 2 runs (39 to 48 atoms): 199 to 273 s each on 16 vCPUs (Intel Xeon).", "r²SCAN+rVV10 single point in our DFT code, 2 runs (39 to 48 atoms): 63 to 173 s each on 16 vCPUs (AMD EPYC, Intel Xeon).", "r²SCAN+rVV10 single points on the whole and its two parts in our DFT code, 2 runs (39 to 48 atoms): 55 to 170 s each on 16 vCPUs (AMD EPYC)."]}